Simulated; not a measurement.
{"formula": "BaZrO3", "space_group": "Pm-3m", "property": "the elastic constants, and the bulk, shear and Young's moduli", "method": {"name": "small strains, starting from the crystal as relaxed in SCAN", "program": "VASP 6.6.1", "run_in": "SCAN", "as_run": ["VASP strained the relaxed crystal, in SCAN."], "in_general": "The cell is strained slightly along each independent direction, its atoms are relaxed, and the elastic constants are read from the stresses, in the ground state's own method and magnetic order. The moduli are Hill's means for a dense polycrystal at 0 K. They say how a perfect crystal gives at first, and nothing of when it yields or breaks. Our DFT code, VASP or ABINIT gives the forces and stresses, and our own scripts fit the constants to them. Outside our DFT code they also relax the atoms, and they correct VASP's stress for its cutoff."}, "notes": ["VASP strained the relaxed crystal, in SCAN."], "structure": {"cell": {"a": 4.203}, "sites": [["Ba", "1a", 0, 0, 0], ["Zr", "1b", 0.5, 0.5, 0.5], ["O", "3c", 0, 0.5, 0.5]], "relaxed_in": "SCAN", "starting_structure": "a measured one from the Crystallography Open Database"}, "values": {"bulk_modulus_in_GPa": 161, "shear_modulus_in_GPa": 101, "Young's_modulus_in_GPa": 251}, "notes_on_the_results": {"notes": ["Elastic constants in GPa (atoms relaxed under strains of about 1%): C₁₁ = 315, C₁₂ = 84.0, C₄₄ = 92.3.", "A polycrystal, by Hill's mean: bulk modulus 161 GPa, shear modulus 101 GPa, Young's modulus 251 GPa, Poisson's ratio 0.24."]}, "run_times": {"this_calculation": ["The learned potential PET-OMat, finite-difference Hessian to precondition DFT's relaxation, 2 runs (5 atoms): 1 s each on 4 vCPUs (Intel Xeon).", "VASP, SCAN relaxation in a fixed cell for the elastic constants, 2 runs (5 atoms, 256 k-points, 1 step): 78 to 79 s each on 4 vCPUs (AMD EPYC).", "Together these used 11 vCPU-minutes."]}}